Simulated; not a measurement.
{"formula": "SrAt2·2H2O", "space_group": "C2/c", "property": "spin–orbit splittings at the band edges", "method": {"name": "r²SCAN with spin–orbit coupling", "program": "dft", "known_error": "In our tests on 11 semiconductors with no atom heavier than tellurium, r²SCAN's split-off energies were typically 5% under the measured ones (in Carrier and Wei, arXiv:cond-mat/0403409), while its gaps are usually too narrow, and its spin splittings have had only one test against measurement (Sakano et al., arXiv:1205.3005)."}, "notes": ["The bands, and so the gap, were made self-consistent with spin–orbit coupling, with no atom moved.", "The crystal has an inversion, which with time reversal keeps every level twofold, so no band's spins are split.", "Coordinates of k are in the reciprocal axes of the conventional cell.", "The remaining notes are on the crystal's structure and ground state.", "Nearly all the compounds of At from which the hull is built are copies of like elements' compounds, so a missing competing phase is likelier than usual.", "Spin–orbit coupling, left out unless a result names it, is strong in At. In our r²SCAN tests it raised four astatides' formation energies by 0.2 eV per At atom, lowered KAtF₄'s by as much, and narrowed the astatides' gaps by up to 0.9 eV.", "The gap in r²SCAN is typically 20 to 30% too narrow, by our tests.", "With spin–orbit coupling a gap in r²SCAN is usually too narrow, so it needn't be nearer the real one than the gap without."], "values": {"r²SCAN_gap_without_the_coupling_eV": 2.75, "r²SCAN_gap_with_the_coupling_eV": 2.09, "valence_top_at": "zone-boundary point k = (1, 0, 0)", "conduction_bottom_at": "Γ", "valence_spin_splitting_meV": 0, "valence_spin_splitting_coefficient_α_eV_Å": 0, "conduction_spin_splitting_meV": 0, "conduction_spin_splitting_coefficient_α_eV_Å": 0}, "structure": {"cell": {"a": 11.154, "b": 7.576, "c": 8.418, "beta": 110.93}, "sites": [["Sr", "4e", 0, 0.0906, 0.25], ["O", "8f", 0.0078, 0.1971, 0.947], ["H", "8f", 0.0652, 0.2739, 0.6124], ["H", "8f", 0.0824, 0.2717, 0.9602], ["At", "8f", 0.2039, 0.4763, 0.3411]], "relaxed_in": "r²SCAN", "starting_structure": "a guess, made by putting other elements into a known structure and scaling its cell"}, "ground_state": {"method": "r²SCAN", "program": "dft", "energy_above_hull_meV_per_atom": 0, "magnetic_order": "none"}, "notes_on_the_results": {"notes": ["Without the coupling, neither edge is a threefold level that lies clear of the other bands, so no split-off energy is given."]}, "run_times": {"this_property": ["r²SCAN+SOC single point with band energies (18 atoms, 30 k-points, with a search for the band edges over many further k-points): 9.7 min on 16 vCPUs (Intel Xeon)."]}}